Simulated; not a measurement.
{"formula": "Sr2Pt2Bi3", "space_group": "C2/m", "property": "orbital make-up of the electronic states", "method": {"name": "r²SCAN+rVV10, with Löwdin's projections of the states", "program": "our DFT code", "known_error": "In our tests on 61 crystals, our DFT code and VASP agreed within 0.05 eV on a centre and 1 point on a share nine times in ten, but another choice of orbitals often changes a share by 10 to 60% of itself, and typically moves a centre by 0.1 eV, or by 0.3 for an early metal's d and 0.7 for a metal's p."}, "notes": ["Our DFT code projects the states on free atoms' orbitals, made orthogonal by Löwdin's method, and our own script averages over energy, so counts and shares are approximate.", "A shell's centre is the mean energy of the middle 80% of its filled states, over all its element's atoms, and its marks are the means around their 10% and 90% points. Its count includes its share of the bonds, so a formally empty shell has one too.", "Energies are from the Fermi level, and states are counted down to −12 eV, or −17 for Bi 6s and Bi 6p. A shell may have gaps between its marks, so its centre is a mean and needn't be a level. Weight in a distant band can pull a mark far out, and the centre too.", "Densities of states are of both spins, and are converged to about 5%, except beside narrow peaks and in dips. Those at the Fermi level are averaged over about 0.1 eV, so beside a steep edge they take in its tail.", "The rest of the states lies in shells that aren't named, such as most elements' outer s, or in no orbital, as between the atoms. Most metals' empty p shells aren't projected on, so their neighbours' counts and shares take in part of that weight.", "The empty d shell of Sr is projected on for the shares, and not for the counts.", "The d shell of Sr is wide enough to take in part of the neighbours' states, so its weight at the Fermi level can be too high.", "These states are calculated without spin–orbit coupling, which would split Bi 6p and Pt 5d."], "structure": {"cell": {"a": 11.304, "b": 4.474, "c": 7.95, "beta": 109.64}, "sites": [["Sr", "4i", 0.3488, 0, 0.1951], ["Pt", "4i", 0.3485, 0, 0.7524], ["Bi", "2a", 0, 0, 0], ["Bi", "4i", 0.1255, 0, 0.4492]], "relaxed_in": "r²SCAN+rVV10", "starting_structure": "a calculated one from the Alexandria database"}, "values": {"filled_shells": {"Pt 5d": {"electrons_per_atom": 9.2, "centre_eV": -2.94, "lower_mark_eV": -4.2, "upper_mark_eV": -1.5}, "Bi 6s": {"electrons_per_atom": 1.9, "centre_eV": -11.06, "lower_mark_eV": -12.5, "upper_mark_eV": -5.2}, "Bi 6p": {"electrons_per_atom": 3.6, "centre_eV": -3.12, "lower_mark_eV": -5.7, "upper_mark_eV": -0.6}}, "states_at_the_fermi_level_per_eV_per_atom": 0.56, "mean_states_per_eV_per_atom_in_ranges_from_the_fermi_level": {"−1.5 to 0 eV": 0.56, "−0.3 to 0 eV": 0.56, "0 to 0.3 eV": 0.52, "0 to 1.5 eV": 0.41}, "shares_at_the_fermi_level_percent": {"Bi 6p": 39, "Sr 4d": 27, "Pt 5d": 17, "Bi 6s": 4, "the rest": 13}, "states_at_the_fermi_level_per_eV_per_atom_of_its_element": {"Sr 4d": 0.52, "Pt 5d": 0.33, "Bi 6s": 0.049, "Bi 6p": 0.51}}, "ground_state": {"method": "r²SCAN+rVV10", "program": "our DFT code", "energy_above_hull_meV_per_atom": 127, "magnetic_order": "none"}, "notes_on_the_results": {"notes": ["Within 1.5 eV of the Fermi level the density of states, per eV and atom and averaged over about 0.1 eV, is highest (0.85) at −1.45 eV. Within 1.5 eV of the Fermi level it is lowest (0.29) at +0.85 eV."]}, "run_times": {"this_property": ["Our DFT code, r²SCAN+rVV10 single point with density of states, 2 runs (7 atoms, 405 k-points, 2,304-point k-mesh for the density of states): 33 to 45 s each on 16 vCPUs (AMD EPYC).", "Of these, the runs added for the analysis of the shells (methods run: r²SCAN+rVV10) used 8.8 vCPU-minutes.", "Of these, the runs added for the analysis of the Fermi level (methods run: r²SCAN+rVV10) used 12 vCPU-minutes.", "A calculation may also rest on runs that weren't added for it."]}}